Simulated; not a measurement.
{"formula": "LaCu5Zn7", "space_group": "Imm2", "property": "orbital make-up of the electronic states", "method": {"name": "r²SCAN, with Löwdin's projections of the states", "program": "our DFT code", "known_error": "In our tests on 61 crystals, our DFT code and VASP agreed within 0.05 eV on a centre and 1 point on a share nine times in ten, but another choice of orbitals often changes a share by 10 to 60% of itself, and typically moves a centre by 0.1 eV, or by 0.3 for an early metal's d and 0.7 for a metal's p."}, "notes": ["Our DFT code projects the states on free atoms' orbitals, made orthogonal by Löwdin's method, and our own script averages over energy, so counts and shares are approximate.", "A shell's centre is the mean energy of the middle 80% of its filled states, over all its element's atoms, and its marks are the means around their 10% and 90% points. Its count includes its share of the bonds, so a formally empty shell has one too.", "In our tests against measurement (in arXiv:1505.05245 and arXiv:2007.11150), r²SCAN put the d states of Zn and Cd 1.6 to 3.2 eV too high.", "Energies are from the Fermi level, and states are counted down to −12 eV, or −17 for La 5d and Zn 3d. A shell may have gaps between its marks, so its centre is a mean and needn't be a level. Weight in a distant band can pull a mark far out, and the centre too.", "Densities of states are of both spins, and are converged to about 5%, except beside narrow peaks and in dips. Those at the Fermi level are averaged over about 0.1 eV, so beside a steep edge they take in its tail.", "The d shell of La is wide enough to take in part of the neighbours' states, so its weight in the filled states and at the Fermi level can be too high.", "The f shell of La is empty in the free atom, so its count is mixed in from other states, and its weight in the filled states and at the Fermi level depends much on the projection."], "caution": "Some of these results are doubtful; see the notes after them.", "structure": {"cell": {"a": 4.863, "b": 8.888, "c": 8.808}, "sites": [["La", "2a", 0, 0, 0], ["Cu", "2b", 0, 0.5, 0.2744], ["Cu", "8e", 0.2498, 0.2502, 0.2568], ["Zn", "2a", 0, 0, 0.356], ["Zn", "2a", 0, 0, 0.6523], ["Zn", "2b", 0, 0.5, 0.7358], ["Zn", "4d", 0, 0.2749, 0.5052], ["Zn", "4d", 0, 0.3534, 0.0113]], "relaxed_in": "r²SCAN", "starting_structure": "a calculated one from the Alexandria database"}, "values": {"filled_shells": {"La 5d": {"electrons_per_atom": 3.1, "centre_eV": -2.24, "lower_mark_eV": -6.4, "upper_mark_eV": -0.2}, "La 4f": {"electrons_per_atom": 0.2, "centre_eV": -2.17, "lower_mark_eV": -5.8, "upper_mark_eV": -0.2}, "Cu 3d": {"electrons_per_atom": 9.8, "centre_eV": -3.2, "lower_mark_eV": -4.3, "upper_mark_eV": -2.2}, "Zn 3d": {"electrons_per_atom": 10.0, "centre_eV": -7.52, "lower_mark_eV": -8.0, "upper_mark_eV": -7.0}}, "states_at_the_fermi_level_per_eV_per_atom": 0.48, "mean_states_per_eV_per_atom_in_ranges_from_the_fermi_level": {"−1.5 to 0 eV": 0.39, "−0.3 to 0 eV": 0.42, "0 to 0.3 eV": 0.45, "0 to 1.5 eV": 0.29}, "shares_at_the_fermi_level_percent": {"La 5d": 28, "Cu 3d": 10, "La 4f": 2, "Zn 3d": 1, "the rest": 59}, "states_at_the_fermi_level_per_eV_per_atom_of_its_element": {"La 5d": 1.74, "La 4f": 0.1, "Cu 3d": 0.13, "Zn 3d": 0.01}}, "ground_state": {"method": "r²SCAN", "program": "our DFT code", "energy_above_hull_meV_per_atom": 52, "magnetic_order": "none"}, "notes_on_the_results": {"notes": ["Within 1.5 eV of the Fermi level the density of states, per eV and atom and averaged over about 0.1 eV, is highest (0.49) at +0.05 eV. Within 1.5 eV of the Fermi level it is lowest (0.22) at +0.75 eV.", "The rest of the states lies in shells that aren't named, such as most elements' outer s, or in no orbital, as between the atoms. At the Fermi level it is so large that the named shells are a poor description. Most metals' empty p shells aren't projected on, so their neighbours' counts and shares take in part of that weight."]}, "run_times": {"this_property": ["Our DFT code, r²SCAN single point with density of states (13 atoms, 8×8×8 k-mesh, 16×16×16 k-mesh for the density of states): 2.2 min on 16 vCPUs (AMD EPYC)."]}}